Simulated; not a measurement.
{"formula": "Y4C7", "space_group": "P2_1/c", "property": "point defect", "of": {"defect": "Al on C's site", "site": ["C", "4e", 0.3033, 0.6515, 0.243]}, "method": {"name": "DD-RSH-CAM supercell at one k-point, with the atoms held where r²SCAN left them after a search in PBEsol, and corrected for its size", "program": "VASP 6.6.1, with our DFT code for the band gap and the permittivities, and pydefect 0.10.1 for the correction", "known_error": "Four deep acceptors' levels were 0.4 to 1.2 eV deeper than measured."}, "notes": ["VASP then ran DD-RSH-CAM on four of the defect's structures and on the perfect cell, with the atoms held. Those are the states that were stable in r²SCAN or might become so, and the hybrid hasn't tested any other charge. The valence-band top is the perfect cell's highest level, moved by r²SCAN's step from its k-point to the true top, and the gap of 1.1 eV is DD-RSH-CAM's by our DFT code. DD-RSH-CAM's share of exact exchange falls from 100% at short range to 9% at long range, which is the inverse of the crystal's electronic permittivity, and is half way between at 0.4 Å.", "Only the nearest neighbours are listed, so longer bonds may be left out.", "The remaining notes are on the crystal's structure and ground state.", "In an intermetallic compound, boride, carbide or silicide of a transition metal, the gap in r²SCAN can be too wide as well as too narrow."], "structure": {"cell": {"a": 3.708, "b": 12.607, "c": 13.778, "beta": 98.74}, "sites": [["Y", "4e", 0.1247, 0.0392, 0.3817], ["Y", "4e", 0.1326, 0.1959, 0.7896], ["Y", "4e", 0.2642, 0.7373, 0.4924], ["Y", "4e", 0.3008, 0.015, 0.1077], ["C", "4e", 0.1674, 0.6405, 0.3243], ["C", "4e", 0.2084, 0.1169, 0.95], ["C", "4e", 0.2456, 0.1101, 0.5484], ["C", "4e", 0.3033, 0.6515, 0.243], ["C", "4e", 0.3749, 0.671, 0.1521], ["C", "4e", 0.4099, 0.5837, 0.7714], ["C", "4e", 0.4147, 0.1043, 0.6396]], "relaxed_in": "r²SCAN", "starting_structure": "a calculated one from the Materials Project"}, "values": {"host_band_gap_eV": 1.12, "stable_charges": [0, -1], "transition_levels": [{"charges": "0/-1", "above_valence_band_eV": 0.22, "below_conduction_band_eV": 0.9}]}, "ground_state": {"method": "r²SCAN", "program": "our DFT code", "energy_above_hull_meV_per_atom": 0, "magnetic_order": "none"}, "notes_on_the_results": {"notes": ["Charges from +1 to −1 were calculated, in a supercell of 132 atoms whose images lie 11.1 Å apart. There, at one mean-value k-point, away from Γ, VASP relaxed ten defect structures with PBEsol, and then, with r²SCAN, the best at each charge that the defect held. A relaxation stops, often at its first step in the second functional, once it is predicted to gain under 4 meV more in the first or 8 meV in the second, and that gain is counted. One that runs out of steps may have up to 50 meV left. The size correction (after Kumagai and Oba) uses a static permittivity of 27 to 36 by axis. Of three sites it is on the one that is lowest at a charge of −1, by 0.33 and 1.58 eV in PBEsol. Its other charges were started only there, and on another site its levels may differ. Of the seven sites that C has, only three were calculated.", "As the Fermi level rises through the gap, the defect's charge goes from 0 to −1. (0/−1) lies 0.22 eV above the valence-band top and 0.90 eV below the conduction-band bottom. No positive state was found to be stable in the gap (though the crossing (+1/0) lies only 0.19 eV inside the valence band).", "Counting from the valence-band top, the study from r²SCAN's energies, in HSE06's gap of 1.2 eV, has (0/−1) at 0.33 eV. That puts (0/−1) 0.85 eV below HSE06's conduction-band bottom.", "At a charge of −1, it has 3 C at 1.85 to 2.10 Å, where C had 2 C at 1.30 to 1.34 Å, and lies 0.8 Å off the site. At a charge of 0, with one unpaired electron and 51% of the atoms' spin on two C, it has 3 C at 1.86 to 2.09 Å, where C had 2 C at 1.30 to 1.34 Å, and lies 0.9 Å off the site."]}, "run_times": {"this_property": ["Our DFT code, r²SCAN DFPT permittivity and Born charges with their ground state (44 atoms, 40 k-points, further k-points of its own for the field's response): 3.6 min on 16 vCPUs (AMD EPYC).", "Our DFT code, RPA@r²SCAN dielectric matrix at one q-point with its ground state (44 atoms, 3 k-points, 2,655 empty bands, 100 eV screening cutoff): 4.5 min on 16 vCPUs (AMD EPYC).", "Our DFT code, DD-RSH-CAM single point (44 atoms, 28 k-points): 4.8 min on 32 vCPUs (AMD EPYC).", "Our DFT code, DD-RSH-CAM's screened stand-in single point with band energies (44 atoms, 28 k-points, bands at 6 k-points): 12 min on 32 vCPUs (AMD EPYC).", "Our DFT code, r²SCAN single point (44 atoms, 16 k-points): 45 s on 4 vCPUs (Intel Xeon Platinum 8259CL).", "Our DFT code, HSE06 single point with band energies (44 atoms, 28 k-points, bands at 6 k-points): 8.2 min on 32 vCPUs (AMD EPYC).", "Our DFT code, r²SCAN single point with band energies (44 atoms, 32 k-points, bands at 4 k-points): 17 s on 16 vCPUs (AMD EPYC).", "Our DFT code, r²SCAN DFPT Γ-point phonons, permittivity and Born charges with their ground state (44 atoms, 40 k-points, further k-points of its own for the field's response): 7.5 min on 16 vCPUs (AMD EPYC).", "pydefect, finite-size charge corrections, 24 runs: 2 to 15 s each on 4 vCPUs, summing to 2.3 min.", "Its runs, timed or not, include those on the perfect crystal, and the semilocal search for the defect's structures."]}}